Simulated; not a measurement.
{"formula": "RhPt4In", "space_group": "C2/m", "property": "Bader charges", "method": {"name": "r²SCAN, with Bader's analysis of the density", "program": "our DFT code", "known_error": "In our tests on over 100 crystals, our DFT code's and VASP's mean charges of an element differed by 0.01 e in the median, and by about 0.3 e at most, in perchlorates, where our DFT code's match a calculation with all the electrons."}, "notes": ["Sites are numbered by element in the order of the structure's list, and are given only where an element's atoms differ by 0.05 e or more.", "A Bader charge is not an oxidation state: in a salt it's usually smaller, and in an alloy it also counts how the atoms share the space.", "Our own script averages the atoms' charges, and gives any maximum of the density on a bond between two like atoms of a non-metal or metalloid to those atoms.", "Electrons between the atoms, as in an electride, count as an atom's unless the density has a maximum there.", "The values leave out spin–orbit coupling."], "structure": {"cell": {"a": 8.814, "b": 3.996, "c": 5.585, "beta": 107.23}, "sites": [["Rh", "2a", 0, 0, 0], ["Pt", "4i", 0.3328, 0, 0.1605], ["Pt", "4i", 0.3336, 0, 0.6723], ["In", "2c", 0, 0, 0.5]], "relaxed_in": "r²SCAN", "starting_structure": "a calculated one from the Alexandria database"}, "values": {"mean_charges_e": {"Rh": 0.09, "Pt": -0.3, "In": 1.1}, "charges_of_unlike_sites_e": {"Pt1": -0.25, "Pt2": -0.34}, "mean_basin_volumes_Å3": {"Rh": 14.4, "Pt": 16.7, "In": 12.7}}, "ground_state": {"method": "r²SCAN", "program": "our DFT code", "energy_above_hull_meV_per_atom": 54, "magnetic_order": "none"}, "run_times": {"this_property": ["Our DFT code, r²SCAN single point with Bader charges (6 atoms, 972 k-points): 24 s on 4 vCPUs (AMD EPYC)."]}}